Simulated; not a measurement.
{"formula": "GdNiAl4", "space_group": "Cmcm", "property": "magnetic ground state among collinear orders", "method": {"name": "r²SCAN", "program": "dft", "known_error": "On compounds whose moments are Gd's in our tests, it told rightly whether a magnet has a net moment or is an antiferromagnet in 74 of 88, and gave a net moment to 14 of the 68 antiferromagnets. Its competing phases and elements may have used one too. Put on one zero, their energies agreed within 0.13 meV per atom in nine of ten, but about one magnetic run in fifty ended in another state."}, "notes": ["The moments are spins alone, and a site's is that within a sphere whose radius is about 0.4 of its atom's shortest bond.", "r²SCAN can choose the wrong magnetic order in a metal."], "caution": "Some of these results are doubtful; see the notes after them.", "structure": {"cell": {"a": 4.06, "b": 15.464, "c": 6.569}, "sites": [["Gd", "4c", 0, 0.3837, 0.25], ["Ni", "4c", 0, 0.7259, 0.25], ["Al", "4a", 0, 0, 0], ["Al", "4c", 0, 0.5779, 0.25], ["Al", "8f", 0, 0.1903, 0.053]], "relaxed_in": "r²SCAN", "starting_structure": "a calculated one from the Materials Project"}, "values": {"magnetic_order": "antiferromagnetic", "kind_of_order_is_decided_in_this_method": true, "net_moment_μB_per_formula_unit": 0.0, "site_moments_μB": {"Gd": [7.13, -7.13]}, "list_of_orders": [{"order": "the ground state's order (spins opposed in none of the Gd–Gd pairs at 4.06 Å, all at 4.88 Å and none at 5.65 Å)", "energy_meV_per_magnetic_atom": -17.4}, {"order": "spins opposed in all of the Gd–Gd pairs at 4.06 Å, half at 4.88 Å and half at 5.65 Å", "energy_meV_per_magnetic_atom": -14.1}, {"order": "spins opposed in none of the Gd–Gd pairs at 4.06 Å, all at 4.88 Å and all at 5.65 Å", "energy_meV_per_magnetic_atom": -12.7}, {"order": "spins opposed in all of the Gd–Gd pairs at 4.06 Å, none at 4.88 Å and half at 5.65 Å", "energy_meV_per_magnetic_atom": -8.2}, {"order": "parallel spins", "energy_meV_per_magnetic_atom": 0}]}, "ground_state": {"method": "r²SCAN", "program": "dft", "energy_above_hull_meV_per_atom": 0}, "notes_on_the_results": {"notes": ["By their coarse meshes of k-points, the list's energies can be several meV off.", "Spins are parallel out to 4.06 Å, and opposed in all of the Gd–Gd pairs at 4.87 Å and in none at 5.66 Å. The spins form (010) layers 3.6 to 4.1 Å apart, two up and two down.", "This is the lowest state found from eight collinear starts. The list's distances and energies, per Gd, are from rougher runs with fewer k-points, on the structure relaxed from parallel spins. With the two compared states relaxed and with the full k-points, this state lies 18.9 meV per Gd below parallel spins. The list leaves out further states, from −6.3 up."]}}